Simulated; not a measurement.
{"formula": "BaPdS2", "space_group": "Cmcm", "property": "point defect", "of": {"defect": "interstitial S"}, "method": {"name": "r²SCAN+rVV10 supercell at one k-point, searched from several starting structures in PBEsol, corrected for its size, and set against HSE06's band edges", "program": "VASP 6.6.1, with our DFT code for the band edges and the permittivity, and pydefect 0.10.1 for the correction", "known_error": "This sort of defect wasn't checked systematically, but donors' levels deeper than 0.1 eV were 0.4 eV from measured ones on average, and anion vacancies' 0.6 eV; formation energies were 0.5 eV off for Schottky and Frenkel pairs, nearly all in halides, and a like calculation of neutral oxygen vacancies was 0.8 eV off."}, "caution": "Some of these results are doubtful; see the notes after them.", "structure": {"cell": {"a": 6.782, "b": 10.663, "c": 5.6}, "sites": [["Ba", "4c", 0, 0.3496, 0.25], ["Pd", "4a", 0, 0, 0], ["S", "8g", 0.2374, 0.0965, 0.25]], "relaxed_in": "r²SCAN+rVV10", "starting_structure": "a calculated one from the Materials Project"}, "values": {"host_band_gap_eV": 1.19, "stable_charges": [2, 0], "transition_levels": [{"charges": "+2/0", "above_valence_band_eV": 0.04, "below_conduction_band_eV": 1.16}], "formation_energy_with_fermi_level_at_valence_band_top_eV": {"+2": 0.77, "+1": 1.11, "0": 0.84, "-1": 2.27, "-2": 3.59}, "formation_energy_with_fermi_level_in_mid_gap_eV": 0.84, "growth_for_these_energies": {"favours_the_defect": "most", "chemical_potentials_from_elements_at_0_K_eV": {"S": -0.32}, "in_equilibrium_with": ["the phases into which the crystal would decompose, in its place", "solid BaS from the Materials Project", "solid PdS from the Materials Project", "solid BaPd₂S₄ from the Materials Project"]}, "opposite_growth": {"chemical_potentials_from_elements_at_0_K_eV": {"S": -0.85}, "in_equilibrium_with": ["the phases into which the crystal would decompose, in its place", "solid PdS from the Materials Project", "solid Pd₁₆S₇ from the Materials Project"], "adds_to_formation_energy_eV": 0.52}, "capture_of_a_carrier": {"charge_before": 2, "captures": "electron", "zero_phonon_line_eV": 0.85, "relaxation_energy_eV": 0.51, "mean_phonon_energy_meV": 13, "huang_rhys_factor": 39.9, "classical_barrier_to_nonradiative_capture_eV": 0.06, "emission_peak_if_radiative_eV": null, "emission_width_at_300_K_eV": null}}, "ground_state": {"method": "r²SCAN+rVV10", "program": "our DFT code", "energy_above_hull_meV_per_atom": 15, "magnetic_order": "none"}, "notes_on_the_results": {"notes": ["Charges from +2 to −2 were calculated, in a supercell of 48 atoms whose images lie 10.7 Å apart. There, at one mean-value k-point, away from Γ, VASP relaxed 17 defect structures with PBEsol, and then, with r²SCAN+rVV10, the best at each charge that the defect held. A relaxation stops, often at its first step in the second functional, once it is predicted to gain under 4 meV more in the first or 8 meV in the second, and that gain is counted. One that runs out of steps may have up to 50 meV left. The size correction (after Kumagai and Oba) uses a static permittivity of 10 to 27 by axis, from our DFT code's perturbation theory with r²SCAN. That functional gives this crystal a direct gap of only 0.32 eV, so the permittivity is a rough one, from a coarse k-mesh that avoids the points of high symmetry.", "Aligned by the mean electrostatic potential, HSE06's valence-band top lies 0.67 eV below r²SCAN+rVV10's, and its conduction-band bottom 0.24 eV above r²SCAN+rVV10's, whose gap is 0.28 eV with the supercell's settings. Unless it is said below, a deep level stays put while those edges move, so its depth changes by that edge's shift.", "The level (+2/0) takes more than one electron at once (negative U), and there the charge +1 lies 0.31 eV higher. No negative state was found to be stable in the gap (though the crossing (0/−1) lies only 0.24 eV inside the conduction band).", "At a charge of 0, it has 1 S at 2.08 Å. At a charge of +2, it has 2 S at 2.13 Å.", "At a charge of −2 it or the atoms near it can rearrange, but the best such structure that was found misses being stable by 0.36 eV where it comes nearest: it has 2 Pd at 2.72 Å, 2 S at 2.97 Å and 4 Ba at 3.11 to 3.25 Å.", "These energies put the crystal 15 meV per atom above its competing phases of other formulas, which is within the functional's error, so it is taken as level with them, which narrows the chemical potentials' range or fixes them. From its element at 0 K, whatever else that would form, it costs 0.32 eV less.", "At a charge of +2 the defect can capture an electron from the conduction-band bottom, which frees 0.85 eV. The atoms then move, by 5.1 amu^½ Å in mass-weighted distance, and give 0.51 eV to phonons, so the emission peaks at 0.34 eV. Of that relaxation, 0.14 eV is the correction for the cell's size, mostly for the ions' polarisation beyond it. The motion and its forces are only those within the cell. By the forces that set off that motion, the phonons' mean energy is 13 meV, and so the Huang–Rhys factor is 40. That makes the band 0.19 eV wide at half its height in the cold, and 0.39 eV at 300 K. The two states' parabolas cross 0.06 eV up, which is the classical barrier to capture without light. Any error in HSE06's gap passes into these energies. This capture is at the level (+2/+1), 0.34 eV above the valence-band top and 0.85 eV below the conduction-band bottom. That isn't among the levels above, since the state at a charge of +1 misses being stable by 0.31 eV where it comes nearest. In that state, with one unpaired electron and 68% of the atoms' spin on three S, it has 2 S at 2.14 to 2.26 Å. Stiff modes rule the phonons' mean energy, so the Huang–Rhys factor is a lower bound. By these energies so much of what the capture frees goes to phonons that it would hardly give light, so its peak and width are only for information. In our tests in GaN, this method's emission peaks were 0.15 to 0.9 eV too low.", "That near the valence-band top, and at so high a charge, (+2/0) may not lie in the gap at all, given the error of the correction for the cell's size.", "The level (+2/0) lies inside r²SCAN's own valence band, and would leave the gap if it moved with that edge to HSE06's. Each charge's spin was chosen at a k-point that splits degenerate levels, and in PBEsol unless another came close there, so a higher one may be the true one. Only its likeliest places were calculated, so a lower one may have been missed. Only the nearest neighbours are listed, so longer bonds may be left out.", "The remaining notes are on the crystal's structure and ground state.", "In r²SCAN+rVV10, a gap as narrow as this crystal's is often half the real one, or less."]}, "run_times": {"this_property": ["Our DFT code, r²SCAN single point, 2 runs (8 atoms): 9 s (48 k-points) and 11 s (192 k-points) on 4 vCPUs (AMD EPYC).", "Our DFT code, r²SCAN single point with band energies, 3 runs (8 atoms): from 6 s (105 k-points, bands at 4 k-points) to 20 s (120 k-points, bands at 108 k-points) on 4 vCPUs (AMD EPYC), summing to 37 s.", "Our DFT code, HSE06 single point with band energies (8 atoms, 105 k-points, bands at 1 k-point): 78 s on 16 vCPUs (AMD EPYC).", "Our DFT code, r²SCAN DFPT permittivity and Born charges with their ground state (8 atoms, 48 k-points): 3.3 min on 4 vCPUs (AMD EPYC).", "Our DFT code, r²SCAN DFPT Γ-point phonons with their ground state (8 atoms, 48 k-points): 5.0 min on 16 vCPUs (AMD EPYC).", "pydefect, finite-size charge corrections, 19 runs: 2 to 3 s each on 4 vCPUs (Intel Xeon), summing to 41 s.", "Its runs, timed or not, include those on the perfect crystal, and any on an element, but not those behind its hull of competing phases."]}}